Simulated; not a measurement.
{"material": "amorphous SiO₂/largely crystalline HfO₂ with an oxide layer of 50% Sc and 50% Te", "family": "dipole layers between amorphous silica and largely crystalline hafnia", "design": {"dopant": "Sc", "codopant": "Te", "share": 50}, "added_cations_1e14_per_cm2": {"Sc": 3.63, "Te": 3.63}, "method": "Learned potentials made this structure. NEP89 quenched the two films, and PET-MAD relaxed them, and then, with every mass set to 25 u, melted the middle of the stack at 5000 K, held it at 3200 K for 4.5 ps, cooled it to 1400 K in 9 ps and then to 100 K, and relaxed it. r²SCAN at 500 eV (PAW, Γ point, dipole correction) then relaxed it for up to 12 steps, towards 0.12 eV/Å. Atoms tagged 0 stayed where the potentials put them, and those tagged 2 moved as one body. The undoped stacks' and crystalline oxides' values were calculated beforehand in the DFT code, with the same PAW files. A threshold shift is the vacuum step of a blank, which is the same stack with a layer of HfO₂, less this stack's.", "check_against_measurements": "This method missed its check: for six elements, differences between mean shifts were 0.32 V off, where 0.25 was allowed and predicting no change gives 0.44. That supports a large change's direction, and not its size. The other quantities are unchecked. Measured with Sc alone, in other stacks: −0.05 V for a whole film of its oxide, with fixed charge taken out (Adachi et al., ECS Transactions 11(4), 157, 2007). No measured shift was compared for Te.", "limits": "There is no silicon channel, gate metal or fixed charge, and the layer was put at the interface by hand. The potentials have no explicit long-range electrostatics. PET-MAD's energies favour large dipoles more than r²SCAN's do, so it probably exaggerates differences between layers. The slab's free faces can set its gap. The melt's height is fixed by an assumed volume for each oxide, which the added thickness mostly repeats.", "note": "This is one small glass. Its step scatters from glass to glass by 0.6 to 1.2 V, depending on the layer, so only the mean of many is a prediction. A state's shares are as the DFT code divides it among the atoms, and another division would give other shares.", "zero_of_the_shifts": "The blank only adds HfO₂ to HfO₂, which should shift nothing, yet its vacuum step lies 0.26 ± 0.05 V from that of the stack with no layer, for an unknown cause. So the zero of these shifts is unsure by about that much, and those from the blank were mostly more negative than the measured ones.", "threshold_shift_of_all_cells_V": {"mean": -0.511, "standard_error": 0.065, "cells": 126, "mean_from_the_stack_with_no_layer": -0.248}, "r2SCAN": {"vacuum_step_hafnia_less_silica_eV": -0.857, "slab_gap_eV": 1.956, "highest_filled_state_shares": {"Si": 0.0, "O": 0.4, "Hf": 0.02, "Sc": 0.01, "Te": 0.57}, "lowest_empty_state_shares": {"Si": 0.01, "O": 0.6, "Hf": 0.09, "Sc": 0.06, "Te": 0.24}, "threshold_shift_V": -1.284, "largest_force_left_eV_per_angstrom": 0.681, "dopants": {"Sc": {"effective_coordination_number": 4.85, "oxygen_bond_angstrom": 2.044, "share_of_its_oxygens_on_Si": 0.39, "share_of_its_oxygens_on_Hf": 0.56}, "Te": {"effective_coordination_number": 3.43, "oxygen_bond_angstrom": 1.928, "share_of_its_oxygens_on_Si": 0.15, "share_of_its_oxygens_on_Hf": 0.62}}, "Si_O_Si_bridges": 43, "oxygens_on_one_Si": 10, "O_O_bonds": 0}, "structure_from_the_learned_potentials": {"cell_angstrom": [10.5, 10.5, 29.0], "elements": "Si Si O O O Si O Si Si O O Si O O Si O O O O O O Si O O Si Si Si Si O O O Si O O O O Si O Si O O O O O Si O O O Si O O Si O Si O O Si O O O Si O Si O O O O O Si O Si O Hf O Hf O O O O O O O O O Hf Hf Hf Hf O O O O O O O Hf Hf Hf O O O O O Hf Hf O O O O Hf O Hf O O O Hf O Hf Hf O Hf O O Hf O O O O Hf Hf Hf O Hf O O O O O Hf O Hf O O O O Sc O Te Te Sc Sc O Te O O O O O O O O O O Te O Sc", "tags": "1101001110111000010010110100001001100010000000110111110001011111001110111111111111212121212221121122212222212222121221221212122121211121211112221111111111111111111111", "positions_angstrom": [[0.8, 3.553, 12.818], [5.781, 7.564, 9.328], [6.332, 1.3, 5.008], [4.126, 4.45, 11.898], [5.314, 8.679, 8.215], [4.929, 1.329, 5.862], [3.758, 1.86, 11.381], [7.337, 3.937, 10.23], [2.321, 8.381, 12.517], [9.841, 3.925, 6.735], [5.573, 3.175, 16.544], [8.581, 1.331, 11.229], [0.86, 2.871, 11.356], [1.359, 10.039, 5.255], [8.41, 9.022, 7.202], [3.289, 8.158, 5.435], [5.456, 6.79, 6.231], [8.18, 2.89, 11.16], [3.045, 9.826, 7.448], [9.927, 9.384, 6.773], [4.563, 6.633, 9.802], [8.284, 3.799, 7.197], [1.846, 0.862, 9.977], [10.063, 9.177, 13.907], [10.483, 0.13, 5.9], [9.895, 8.227, 12.577], [7.74, 1.018, 5.782], [6.879, 6.454, 6.926], [4.402, 2.863, 5.942], [0.426, 1.409, 6.77], [9.802, 1.1, 10.179], [3.821, 6.833, 6.214], [3.861, 0.31, 5.171], [7.151, 1.655, 14.802], [5.778, 2.489, 12.765], [8.003, 7.577, 6.597], [0.567, 2.962, 7.161], [3.082, 6.84, 7.692], [0.656, 1.96, 10.055], [7.867, 2.301, 6.769], [8.279, 9.181, 8.794], [9.19, 0.723, 5.029], [6.716, 6.516, 8.545], [3.444, 5.372, 5.588], [4.472, 10.071, 8.221], [1.948, 3.514, 6.587], [7.226, 4.912, 14.323], [4.276, 10.429, 9.756], [2.856, 9.693, 5.817], [8.91, 8.85, 11.432], [7.439, 5.303, 11.034], [3.479, 5.814, 8.905], [6.509, 8.331, 10.54], [5.808, 1.344, 13.915], [8.104, 3.951, 8.788], [0.556, 2.949, 8.779], [3.469, 4.04, 6.537], [0.86, 8.136, 11.867], [7.447, 10.14, 6.564], [9.309, 6.834, 13.064], [4.858, 3.042, 11.541], [2.957, 9.754, 11.867], [2.874, 5.477, 11.697], [1.69, 4.925, 12.653], [3.98, 4.497, 8.042], [5.157, 0.792, 7.395], [2.439, 5.432, 10.095], [5.803, 3.316, 10.238], [3.177, 0.466, 10.802], [7.414, 4.981, 6.501], [7.818, 9.293, 10.345], [7.415, 0.335, 10.651], [7.636, 6.619, 19.878], [5.917, 2.734, 20.317], [7.694, 1.153, 19.897], [2.229, 8.572, 14.124], [2.57, 8.098, 20.222], [4.013, 0.436, 18.008], [9.45, 0.081, 20.141], [10.24, 8.04, 16.868], [8.834, 5.115, 19.687], [4.849, 8.225, 15.563], [2.407, 9.625, 23.983], [5.944, 7.948, 20.372], [2.405, 2.941, 22.458], [3.899, 1.915, 16.569], [5.904, 8.19, 22.464], [7.408, 3.615, 15.696], [4.155, 6.787, 21.978], [5.836, 0.201, 19.964], [9.406, 9.621, 23.988], [7.655, 9.309, 22.171], [2.404, 1.565, 23.93], [2.757, 5.316, 19.913], [3.464, 5.915, 17.549], [4.157, 0.276, 23.555], [2.665, 9.358, 18.672], [9.273, 3.726, 18.405], [2.406, 6.816, 23.933], [0.655, 9.308, 22.168], [0.658, 6.788, 21.977], [10.114, 0.598, 15.648], [0.655, 4.059, 22.165], [5.905, 2.942, 22.458], [7.656, 0.274, 23.556], [2.403, 4.374, 23.984], [7.654, 6.789, 21.977], [5.803, 5.531, 19.511], [4.154, 1.538, 21.974], [7.656, 5.525, 23.557], [0.658, 1.537, 21.972], [9.406, 2.941, 22.458], [9.28, 3.323, 16.313], [5.907, 4.37, 23.987], [0.612, 2.594, 18.33], [4.155, 5.525, 23.559], [7.657, 1.537, 21.973], [9.34, 9.065, 18.66], [0.656, 5.524, 23.556], [9.406, 6.812, 23.931], [0.649, 1.209, 19.883], [4.156, 4.059, 22.17], [7.654, 7.787, 18.268], [9.406, 8.191, 22.462], [2.516, 0.26, 20.13], [4.159, 9.311, 22.166], [9.406, 1.561, 23.926], [4.486, 1.343, 14.792], [2.407, 8.192, 22.461], [4.184, 1.456, 19.902], [0.656, 0.276, 23.554], [9.234, 7.951, 20.291], [4.099, 6.746, 19.792], [9.424, 2.583, 20.253], [5.905, 9.619, 23.992], [4.359, 8.227, 18.367], [9.406, 4.372, 23.985], [2.298, 2.724, 20.276], [6.035, 3.825, 18.501], [0.458, 5.189, 17.804], [2.226, 4.04, 18.578], [5.907, 1.559, 23.925], [7.656, 4.059, 22.168], [5.903, 6.81, 23.933], [8.947, 0.967, 12.727], [8.397, 5.139, 12.774], [2.096, 0.794, 16.001], [6.035, 8.491, 14.094], [3.144, 6.92, 15.963], [6.115, 9.118, 18.664], [0.988, 9.514, 15.465], [4.079, 3.009, 18.506], [10.464, 6.232, 16.241], [2.319, 8.445, 16.75], [2.525, 3.372, 16.523], [9.859, 3.941, 13.345], [1.454, 2.491, 13.89], [7.49, 4.762, 17.412], [3.193, 7.014, 12.192], [7.607, 2.484, 18.402], [7.459, 9.037, 15.119], [7.797, 10.301, 18.298], [5.92, 10.293, 13.307], [0.794, 2.25, 15.76], [0.718, 10.028, 18.406], [8.64, 0.139, 14.422]]}, "structure_after_r2SCAN": {"cell_angstrom": [10.5, 10.5, 29.0], "elements": "Si Si O O O Si O Si Si O O Si O O Si O O O O O O Si O O Si Si Si Si O O O Si O O O O Si O Si O O O O O Si O O O Si O O Si O Si O O Si O O O Si O Si O O O O O Si O Si O Hf O Hf O O O O O O O O O Hf Hf Hf Hf O O O O O O O Hf Hf Hf O O O O O Hf Hf O O O O Hf O Hf O O O Hf O Hf Hf O Hf O O Hf O O O O Hf Hf Hf O Hf O O O O O Hf O Hf O O O O Sc O Te Te Sc Sc O Te O O O O O O O O O O Te O Sc", "tags": "1101001110111000010010110100001001100010000000110111110001011111001110111111111111212121212221121122212222212222121221221212122121211121211112221111111111111111111111", "positions_angstrom": [[0.584, 3.76, 12.787], [5.789, 7.57, 9.326], [6.332, 1.3, 5.008], [4.062, 4.549, 11.98], [5.314, 8.679, 8.215], [4.929, 1.329, 5.862], [3.746, 1.967, 11.38], [7.286, 4.013, 10.188], [2.344, 8.523, 12.484], [9.841, 3.925, 6.735], [5.682, 3.582, 16.29], [8.491, 1.401, 11.172], [0.757, 2.907, 11.432], [1.359, 10.039, 5.255], [8.41, 9.022, 7.202], [3.289, 8.158, 5.435], [5.456, 6.79, 6.231], [8.055, 2.934, 11.116], [3.045, 9.826, 7.448], [9.927, 9.384, 6.773], [4.57, 6.639, 9.81], [8.284, 3.799, 7.197], [1.812, 0.932, 10.04], [10.169, 9.531, 13.883], [10.483, 0.13, 5.9], [9.921, 8.499, 12.621], [7.74, 1.018, 5.782], [6.879, 6.454, 6.926], [4.402, 2.863, 5.942], [0.426, 1.409, 6.77], [9.747, 1.162, 10.173], [3.821, 6.833, 6.214], [3.861, 0.31, 5.171], [7.185, 1.842, 14.77], [5.784, 2.65, 12.739], [8.003, 7.577, 6.597], [0.567, 2.962, 7.161], [3.082, 6.84, 7.692], [0.61, 2.013, 10.089], [7.867, 2.301, 6.769], [8.279, 9.181, 8.794], [9.19, 0.723, 5.029], [6.716, 6.516, 8.545], [3.444, 5.372, 5.588], [4.472, 10.071, 8.221], [1.948, 3.514, 6.587], [7.072, 5.171, 14.173], [4.279, 10.519, 9.733], [2.856, 9.693, 5.817], [8.904, 8.987, 11.447], [7.417, 5.416, 10.933], [3.49, 5.823, 8.899], [6.526, 8.337, 10.546], [5.844, 1.512, 13.873], [8.104, 3.951, 8.788], [0.556, 2.949, 8.779], [3.469, 4.04, 6.537], [0.857, 8.306, 11.892], [7.447, 10.14, 6.564], [9.286, 7.168, 13.222], [4.818, 3.173, 11.533], [3.025, 9.846, 11.833], [2.816, 5.565, 11.702], [1.586, 5.045, 12.624], [3.98, 4.497, 8.042], [5.157, 0.792, 7.395], [2.431, 5.482, 10.099], [5.717, 3.487, 10.216], [3.196, 0.57, 10.774], [7.414, 4.981, 6.501], [7.798, 9.343, 10.323], [7.351, 0.372, 10.61], [7.703, 7.221, 19.695], [5.995, 3.33, 20.033], [7.757, 1.695, 19.687], [2.299, 8.829, 14.081], [2.669, 8.647, 19.999], [4.116, 1.01, 17.796], [9.503, 0.626, 19.942], [10.31, 8.57, 16.695], [8.745, 5.605, 19.442], [4.958, 8.437, 15.449], [2.487, 10.207, 23.766], [6.025, 8.507, 20.145], [2.485, 3.523, 22.24], [3.932, 2.422, 16.388], [5.984, 8.772, 22.246], [7.54, 3.86, 15.446], [4.235, 7.369, 21.76], [5.896, 0.779, 19.746], [9.486, 10.203, 23.771], [7.735, 9.891, 21.953], [2.484, 2.147, 23.713], [2.887, 5.871, 19.763], [3.517, 6.367, 17.342], [4.237, 0.858, 23.338], [2.763, 9.901, 18.482], [9.367, 4.26, 18.246], [2.485, 7.397, 23.716], [0.735, 9.89, 21.95], [0.738, 7.37, 21.759], [10.12, 1.041, 15.713], [0.735, 4.64, 21.948], [5.985, 3.524, 22.24], [7.736, 0.856, 23.339], [2.483, 4.956, 23.767], [7.734, 7.371, 21.76], [5.911, 6.122, 19.116], [4.234, 2.12, 21.756], [7.736, 6.107, 23.339], [0.738, 2.119, 21.755], [9.486, 3.523, 22.24], [9.695, 3.694, 16.005], [5.987, 4.952, 23.769], [0.653, 2.902, 17.928], [4.235, 6.107, 23.341], [7.737, 2.119, 21.756], [9.407, 9.613, 18.458], [0.736, 6.106, 23.338], [9.486, 7.394, 23.713], [0.728, 1.678, 19.712], [4.236, 4.641, 21.952], [7.737, 8.341, 18.051], [9.486, 8.773, 22.244], [2.628, 0.823, 19.922], [4.238, 9.893, 21.949], [9.485, 2.143, 23.709], [4.531, 1.521, 14.773], [2.486, 8.773, 22.243], [4.27, 2.046, 19.687], [0.736, 0.858, 23.336], [9.331, 8.484, 20.062], [4.226, 7.328, 19.609], [9.588, 3.151, 19.989], [5.985, 10.201, 23.774], [4.448, 8.771, 18.145], [9.486, 4.954, 23.767], [2.294, 3.294, 19.991], [6.143, 4.37, 18.23], [0.506, 5.687, 17.678], [2.321, 4.675, 18.434], [5.986, 2.141, 23.708], [7.736, 4.641, 21.95], [5.983, 7.392, 23.715], [8.854, 1.094, 12.691], [8.275, 5.559, 12.676], [2.086, 1.242, 15.976], [6.144, 8.684, 13.979], [3.204, 7.34, 15.751], [6.191, 9.69, 18.438], [1.078, 9.868, 15.389], [4.128, 3.618, 18.22], [10.395, 6.732, 16.105], [2.425, 8.846, 16.602], [2.29, 3.772, 16.24], [9.621, 4.237, 13.169], [1.072, 2.786, 14.053], [7.73, 5.093, 17.024], [3.14, 7.103, 12.217], [7.731, 2.987, 18.146], [7.535, 9.253, 15.011], [7.866, 10.864, 18.085], [5.933, 10.466, 13.27], [0.741, 2.593, 15.902], [0.81, 10.51, 18.251], [8.683, 0.394, 14.428]]}, "run_times": ["melt and quench of 2 cells with the learned potential PET-MAD, 64 runs (166 atoms): 2,055 to 4,814 s each on 4 vCPUs (AMD EPYC, Intel Xeon).", "r²SCAN relaxation, 128 runs (166 atoms): 116 to 928 s each on 16 vCPUs (AMD EPYC, Intel Xeon).", "HSE06 single point, 4 runs (166 atoms): 445 to 542 s each on 16 vCPUs (AMD EPYC)."]}